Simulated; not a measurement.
{"formula": "LuPtAs", "space_group": "P6_3/mmc", "property": "Bader charges", "method": {"name": "r²SCAN, with Bader's analysis of the density", "program": "our DFT code", "known_error": "In our tests on over 100 crystals, our DFT code's and VASP's mean charges of an element differed by 0.01 e in the median, and by about 0.3 e at most, in perchlorates, where our DFT code's match a calculation with all the electrons."}, "notes": ["A Bader charge is not an oxidation state: in a salt it's usually smaller, and in an alloy it also counts how the atoms share the space.", "Our own script averages the atoms' charges, and gives any maximum of the density on a bond between two like atoms of a non-metal or metalloid to those atoms.", "Electrons between the atoms, as in an electride, count as an atom's unless the density has a maximum there.", "The values leave out spin–orbit coupling."], "structure": {"cell": {"a": 4.236, "c": 14.876}, "sites": [["Lu", "2a", 0, 0, 0], ["Lu", "2b", 0, 0, 0.25], ["Pt", "4f", "1/3", "2/3", 0.1382], ["As", "4f", "1/3", "2/3", 0.614]], "relaxed_in": "r²SCAN", "starting_structure": "a calculated one from the Materials Project"}, "values": {"mean_charges_e": {"Lu": 1.82, "Pt": -1.19, "As": -0.63}, "mean_basin_volumes_Å3": {"Lu": 14.1, "Pt": 23.2, "As": 20.5}}, "ground_state": {"method": "r²SCAN", "program": "our DFT code", "energy_above_hull_meV_per_atom": 54, "magnetic_order": "none"}, "run_times": {"this_property": ["Our DFT code, r²SCAN single point with Bader charges (12 atoms, 576 k-points): 62 s on 4 vCPUs (AMD EPYC)."]}}